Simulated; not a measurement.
{"formula": "Sr3Pd7Sb2", "space_group": "P2/m", "property": "Bader charges", "method": {"name": "r²SCAN, with Bader's analysis of the density", "program": "our DFT code", "known_error": "In our tests on over 100 crystals, our DFT code's and VASP's mean charges of an element differed by 0.01 e in the median, and by about 0.3 e at most, in perchlorates, where our DFT code's match a calculation with all the electrons."}, "notes": ["Sites are numbered by element in the order of the structure's list, and are given only where an element's atoms differ by 0.05 e or more.", "A Bader charge is not an oxidation state: in a salt it's usually smaller, and in an alloy it also counts how the atoms share the space.", "Our own script averages the atoms' charges, and gives any maximum of the density on a bond between two like atoms of a non-metal or metalloid to those atoms.", "Electrons between the atoms, as in an electride, count as an atom's unless the density has a maximum there.", "The values leave out spin–orbit coupling."], "values": {"mean_charges_e": {"Sr": 1.41, "Pd": -0.65, "Sb": 0.17}, "charges_of_unlike_sites_e": {"Pd1": -0.41, "Pd2": -0.55, "Pd3": -0.66, "Pd4": -0.87}, "mean_basin_volumes_Å3": {"Sr": 19.0, "Pd": 23.8, "Sb": 23.9}}, "structure": {"cell": {"a": 5.115, "b": 4.485, "c": 11.907, "beta": 96.53}, "sites": [["Sr", "1a", 0, 0, 0], ["Sr", "2m", 0.2211, 0, 0.3642], ["Pd", "1e", 0.5, 0.5, 0], ["Pd", "2m", 0.4639, 0, 0.8556], ["Pd", "2n", 0.2123, 0.5, 0.1806], ["Pd", "2n", 0.2705, 0.5, 0.5518], ["Sb", "2n", 0.2637, 0.5, 0.7716]], "relaxed_in": "r²SCAN", "starting_structure": "a calculated one from the Alexandria database"}, "ground_state": {"method": "r²SCAN", "program": "our DFT code", "energy_above_hull_meV_per_atom": 65, "magnetic_order": "none"}, "run_times": {"this_property": ["Our DFT code, r²SCAN single point with Bader charges (12 atoms, 336 k-points): 32 s on 16 vCPUs (Intel Xeon)."]}}